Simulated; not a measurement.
{"material": "amorphous C₅₆Si₄₄ at 2.299 g/cm³", "family": "covalent amorphous films", "design": {"base": "Si", "second": "C", "second_percent": 56, "third": null, "third_percent": 0, "fourth": null, "fourth_percent": 0, "packing": 87}, "nominal_atomic_percent": {"C": 56.0, "Si": 44.0}, "method": "One cell of this glass, which learned potentials quenched from the melt and DFT then relaxed. One cell's values scatter about the glass's. Springs hindered gas molecules from forming while it was hot, and where there is Si they also hinder any O from bonding to C or H. The density is an input. So fast a quench leaves far more dangling bonds than a real film has, and the composition may really crystallise or unmix. VASP then calculated the cells in r²SCAN+rVV10 at one k-point, without spin. A cell counts as relaxed if no force is over 0.15 eV/Å. A learned potential proposes how the ions follow a strain or a field, and directions in which it slides are pinned. That can leave one cell's modulus a fifth too high. The moduli are Voigt's averages, an upper bound. Neighbours are counted within 0.4 Å of the sum of their covalent radii but not across four-membered rings, and their means are over the atoms other than hydrogen. The mean bond length averages each kind of bond's median, and leaves out bonds to hydrogen. The formation energy is from the elements' crystals and molecules, whose runs had their own cutoff and k-meshes, with no correction. The electrons' responses are plain r²SCAN's. The spectrum is of independent electrons on a finer mesh, with the empty bands raised by HSE06's shift. The index is at 633 nm, from ε∞ in a finite field, with that spectrum's dispersion. A defect's absorption can pull a cell's index below √ε∞.", "check_against_measurements": {"summary": "Against measurements on deposited films, at their measured densities, this method's mean error, and its root-mean-square error in a change, were: Young's modulus 15% high and 31% (9 cases, and 4 with no value); index 31% high and 76% (10 cases, and 7 with no value); dielectric constant κ 4% low and 23% (13 cases, and 1 with no value). Over amorphous materials of all sorts, they were 1% high and 2% for 50 bond lengths, and 1% high and 13% for 53 coordination numbers. The index did no better than predicting no change. No formation energy or thermal conductivity was compared.", "properties": {"Young's modulus": {"bar": "missed, with an error in a change of 31%, against a bar of 22% and 143% for predicting no change", "least_change_taken_as_resolved": "37%"}, "dielectric constant κ": {"bar": "missed, with an error in a change of 23%, against a bar of 15% and 40% for predicting no change", "least_change_taken_as_resolved": "27%"}, "mean bond length": {"bar": "missed, with an error in a change of 2.7% among films, against a bar of 2% and 22% for predicting no change", "least_change_taken_as_resolved": "4%"}, "mean coordination number": {"bar": "missed, with an error in a change of 13% (15% among films), against a bar of 10% and 69% for predicting no change", "least_change_taken_as_resolved": "17%"}}, "failed": {"refractive index": "an error in a change of 76%, against a bar of 3.5% and 18% for predicting no change"}}, "atoms_in_the_cell": {"C": 56, "Si": 44}, "density_g_per_cm3": 2.299, "youngs_modulus_gpa": 196.666, "mean_coordination": 3.68, "mean_bond_length_angstrom": 1.885, "formation_energy_ev_per_atom": 0.386, "pressure_gpa": -8.445, "static_dielectric_constant": 11.563, "refractive_index": 2.716, "bulk_modulus_gpa": 100.418, "shear_modulus_gpa": 83.788, "electronic_dielectric_constant": 8.002, "hse06_gap_between_levels_at_gamma_ev": 0.835, "failures": [], "structure_from_the_learned_potential": {"cubic_cell_side_angstrom": 11.129, "positions_angstrom": {"C": [[8.067, 0.438, 2.791], [9.006, 8.636, 1.949], [9.078, 2.386, 8.922], [5.618, 10.205, 6.491], [4.068, 4.364, 1.48], [1.144, 2.053, 3.545], [10.053, 2.612, 2.217], [4.656, 10.444, 9.397], [1.084, 6.821, 6.605], [4.411, 2.572, 6.439], [6.682, 6.464, 1.978], [7.544, 2.956, 6.159], [5.909, 2.671, 8.979], [6.71, 3.594, 1.489], [1.149, 3.875, 0.339], [5.457, 1.826, 3.57], [0.721, 4.918, 3.018], [8.458, 1.12, 4.13], [8.894, 0.141, 10.94], [8.089, 6.113, 5.097], [6.652, 7.762, 7.067], [4.874, 5.64, 4.216], [7.746, 2.997, 0.453], [3.034, 3.255, 9.485], [3.672, 0.264, 9.291], [10.173, 8.297, 10.278], [10.462, 5.562, 2.984], [9.508, 10.641, 8.171], [4.783, 1.535, 0.545], [9.49, 0.305, 6.911], [6.667, 11.127, 6.885], [8.692, 4.256, 0.21], [4.228, 6.204, 5.277], [10.793, 7.149, 6.149], [7.949, 5.023, 8.37], [2.129, 2.019, 4.474], [6.143, 9.479, 3.097], [5.643, 5.951, 10.299], [5.412, 0.397, 0.934], [7.444, 3.969, 2.911], [1.991, 4.215, 6.644], [3.853, 7.815, 7.921], [0.686, 1.209, 9.481], [10.198, 4.472, 6.083], [1.19, 9.445, 8.35], [6.732, 8.512, 8.402], [2.54, 6.051, 10.29], [4.702, 5.225, 7.918], [0.028, 4.603, 9.073], [10.489, 2.952, 5.768], [1.857, 5.254, 3.731], [8.101, 9.36, 4.983], [9.908, 7.869, 6.899], [7.522, 0.26, 10.079], [6.901, 8.891, 0.077], [10.726, 7.24, 10.988]], "Si": [[8.898, 9.37, 0.226], [3.998, 6.351, 9.32], [6.807, 5.632, 3.679], [9.922, 7.037, 1.636], [8.254, 4.714, 6.572], [6.23, 9.265, 4.98], [5.681, 5.255, 0.955], [9.208, 4.246, 2.142], [0.773, 5.698, 10.436], [7.616, 10.377, 8.419], [6.916, 7.398, 10.038], [10.487, 9.014, 8.396], [0.456, 5.034, 7.323], [2.888, 4.435, 11.093], [3.585, 4.65, 3.254], [6.03, 10.46, 10.705], [1.822, 11.066, 8.929], [4.999, 6.731, 6.874], [0.671, 3.256, 2.015], [1.232, 2.706, 5.932], [2.292, 5.789, 5.468], [9.211, 2.121, 7.0], [10.012, 0.821, 9.482], [5.092, 2.779, 1.863], [6.719, 8.281, 1.812], [1.167, 2.973, 9.794], [8.255, 9.709, 3.178], [3.566, 3.768, 7.604], [8.276, 11.072, 5.656], [8.199, 7.77, 6.038], [9.304, 4.2, 9.423], [7.423, 2.112, 9.834], [9.956, 5.88, 4.827], [4.995, 9.246, 8.057], [3.999, 2.453, 4.667], [8.131, 6.058, 0.519], [6.045, 2.162, 7.111], [10.282, 2.027, 4.0], [6.094, 0.213, 2.683], [4.279, 1.964, 9.851], [7.23, 2.56, 4.272], [8.787, 1.455, 1.302], [2.055, 8.073, 7.67], [6.192, 4.668, 8.89]]}}, "structure_relaxed_by_dft": {"cubic_cell_side_angstrom": 11.129, "positions_angstrom": {"C": [[8.036, 0.374, 2.771], [9.384, 8.727, 1.96], [9.091, 2.403, 8.928], [5.625, 10.121, 6.502], [4.1, 4.371, 1.496], [1.137, 2.066, 3.576], [10.049, 2.593, 2.227], [4.684, 10.449, 9.42], [1.055, 6.812, 6.612], [4.394, 2.584, 6.43], [6.672, 6.524, 2.005], [7.528, 2.95, 6.165], [5.922, 2.668, 8.975], [6.729, 3.618, 1.469], [1.171, 3.864, 0.334], [5.476, 1.83, 3.564], [0.731, 4.891, 3.013], [8.461, 1.069, 4.122], [8.95, 0.148, 10.957], [8.067, 6.089, 5.106], [6.626, 7.804, 7.069], [4.868, 5.633, 4.223], [7.753, 3.027, 0.441], [3.057, 3.269, 9.463], [3.676, 0.251, 9.31], [10.164, 8.261, 10.238], [10.467, 5.553, 2.98], [9.581, 10.686, 8.183], [4.798, 1.547, 0.532], [9.298, 0.257, 6.987], [6.67, 11.072, 6.858], [8.72, 4.283, 0.224], [4.217, 6.224, 5.278], [10.772, 7.154, 6.115], [7.965, 5.058, 8.383], [2.148, 1.945, 4.481], [5.788, 9.483, 3.094], [5.648, 5.972, 10.306], [5.439, 0.415, 0.937], [7.447, 3.982, 2.906], [1.985, 4.206, 6.616], [3.827, 7.808, 7.952], [0.722, 1.232, 9.442], [10.192, 4.446, 6.079], [1.151, 9.45, 8.309], [6.765, 8.516, 8.434], [2.577, 6.076, 10.367], [4.705, 5.234, 7.92], [0.061, 4.586, 9.072], [10.447, 2.898, 5.779], [1.861, 5.256, 3.721], [8.024, 9.302, 4.88], [9.877, 7.873, 6.868], [7.584, 0.263, 10.086], [6.933, 8.918, 0.147], [10.758, 7.204, 10.933]], "Si": [[8.966, 9.37, 0.25], [4.005, 6.352, 9.347], [6.794, 5.641, 3.686], [10.003, 7.022, 1.616], [8.252, 4.731, 6.584], [6.13, 9.305, 4.889], [5.693, 5.276, 0.962], [9.215, 4.237, 2.126], [0.805, 5.694, 10.438], [7.586, 10.378, 8.439], [6.961, 7.407, 10.075], [10.46, 8.945, 8.392], [0.45, 5.032, 7.315], [2.922, 4.431, 11.112], [3.592, 4.581, 3.292], [6.081, 10.479, 10.732], [1.83, 11.057, 8.901], [4.968, 6.736, 6.885], [0.683, 3.236, 2.004], [1.232, 2.692, 5.903], [2.274, 5.796, 5.469], [9.139, 2.167, 7.024], [10.054, 0.857, 9.52], [5.123, 2.781, 1.848], [6.476, 8.341, 1.852], [1.196, 3.005, 9.767], [8.444, 9.656, 3.101], [3.56, 3.783, 7.602], [8.184, 10.996, 5.597], [8.17, 7.757, 6.008], [9.329, 4.226, 9.428], [7.439, 2.126, 9.845], [9.95, 5.861, 4.819], [4.982, 9.218, 8.098], [4.006, 2.481, 4.64], [8.143, 6.112, 0.555], [6.014, 2.237, 7.11], [10.239, 2.031, 4.005], [6.06, 0.212, 2.699], [4.291, 1.964, 9.844], [7.229, 2.552, 4.256], [8.778, 1.448, 1.306], [2.035, 8.064, 7.667], [6.201, 4.698, 8.901]]}}, "run_times": ["melt and quenches on learned NEPs in LAMMPS, and an anneal on PET-MAD-S 1.6, 6 runs (100 atoms): 4,031 to 7,382 s each on 4 vCPUs (AMD EPYC).", "r²SCAN+rVV10 relaxation in VASP, 6 runs (100 atoms): 461 to 872 s each on 16 vCPUs (AMD EPYC).", "r²SCAN response to a field in VASP, with no result: 80 s on 16 vCPUs (AMD EPYC).", "r²SCAN+rVV10 elastic constants in VASP, 6 runs (100 atoms): 714 to 1,372 s each on 16 vCPUs (AMD EPYC).", "HSE06 levels in VASP, 4 runs (100 atoms): 117 to 142 s each on 16 vCPUs (AMD EPYC).", "r²SCAN optical spectrum in VASP, 4 runs (100 atoms): 443 to 755 s each on 16 vCPUs (AMD EPYC).", "r²SCAN response to a field in VASP, 3 runs (100 atoms): 1,211 to 1,572 s each on 16 vCPUs (AMD EPYC).", "r²SCAN response to a field in VASP (again, by damped steps, as the Born charges had missed their sum rule), 2 runs (100 atoms): 5,694 to 6,620 s each on 16 vCPUs (AMD EPYC).", "r²SCAN+rVV10 force constants in VASP, 2 runs (100 atoms): 508 to 800 s each on 16 vCPUs (AMD EPYC).", "r²SCAN response to a field in VASP (again, by damped steps, as the Born charges had missed their sum rule), with no result: 11,357 s on 16 vCPUs (AMD EPYC)."]}